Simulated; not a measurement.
{"formula": "U3Au3Sn4", "space_group": "I-43d", "property": "magnetic ground state among collinear orders", "method": {"name": "r²SCAN", "program": "dft", "known_error": "On compounds of Ce, Yb and the actinides in our tests, it told rightly whether a magnet has a net moment or is an antiferromagnet in 29 of 41, and gave moments to 30 of 43 that have no magnetic order. Its competing phases and elements may have used any of our builds. Put on one zero, their energies agreed within 0.13 meV per atom in nine of ten, but about one magnetic run in fifty ended in another state."}, "notes": ["The moments are spins alone, and a site's is that within a sphere whose radius is about 0.4 of its atom's shortest bond.", "The values with spin–orbit coupling rest on a further run, with no atom moved and the spins started along c. All the others leave it out. A small change in an actinide's spin doesn't show that the coupling matters little.", "A partly filled 5f shell has several states in r²SCAN, and a calculation can end in one that is up to 0.1 eV per atom above the lowest, with another gap and another ranking of the magnetic orders. In our tests, r²SCAN's volumes for metals with moments on uranium ran from 4% too small to 7% too large.", "The moments on uranium are the spins alone, without the orbital moment, which opposes the spin and is usually as large or larger. The real moments on uranium, and their order, may be quite different, and in many such metals they vanish.", "The fillings of the 5f orbitals in these states weren't compared, so some of the difference between them may not be a coupling of the spins.", "DFT can miss strong correlation in the 5f bands of uranium, so the real states at the Fermi level may be quite different.", "r²SCAN can give a metal moments that are too large, or that the real one lacks, and can choose the wrong order."], "caution": "Some of these results are doubtful; see the notes after them.", "structure": {"cell": {"a": 9.988}, "sites": [["U", "12a", 0.375, 0, 0.25], ["Au", "12b", 0.875, 0, 0.25], ["Sn", "16c", 0.0879, 0.0879, 0.0879]], "relaxed_in": "r²SCAN", "starting_structure": "a calculated one from the Materials Project"}, "values": {"magnetic_order": "antiferromagnetic", "kind_of_order_is_decided_in_this_method": true, "net_moment_μB_per_formula_unit": 0.0, "site_moments_μB": {"U": [2.52, -2.52, 2.47, -2.47]}, "with_spin_orbit": {"sizes_of_spin_moments_μB": {"U": 2.31}}, "without_it_on_the_same_k_points": {"sizes_of_spin_moments_μB": {"U": 2.5}}, "list_of_orders_from_another_structure_or_filling": [{"order": "spins opposed in half of the U–U pairs at 4.65 Å and all at 5.56 Å", "energy_meV_per_magnetic_atom": -162}, {"order": "spins opposed in 2/3 of the U–U pairs at 4.65 Å and half at 5.56 Å", "energy_meV_per_magnetic_atom": -150}, {"order": "spins opposed in half of the U–U pairs at 4.65 Å and 2/3 at 5.56 Å", "energy_meV_per_magnetic_atom": -147}, {"order": "spins opposed in half of the U–U pairs at 4.65 Å and half at 5.56 Å", "energy_meV_per_magnetic_atom": -146}, {"order": "the ground state's order (spins opposed in 2/3 of the U–U pairs at 4.65 Å and 1/3 at 5.56 Å)", "energy_meV_per_magnetic_atom": -132}, {"order": "parallel spins", "energy_meV_per_magnetic_atom": 0}]}, "ground_state": {"method": "r²SCAN", "program": "dft", "energy_above_hull_meV_per_atom": 0}, "notes_on_the_results": {"notes": ["By their coarse meshes of k-points, the list's energies can be several meV off.", "Spins are opposed in 2/3 of the U–U pairs at 4.67 Å and in 1/3 at 5.58 Å. The spins form (100) layers 1.2 Å apart, two up and two down.", "This is the lowest state found from nine collinear starts. The list's distances and energies, per U, are from rougher runs with fewer k-points, on the structure to which parallel spins first relaxed. With the two compared states relaxed and with the full k-points, this state lies 51 meV per U below parallel spins. The order that is lowest in the list ends 2.6 meV per U above this one. The list leaves out further states, from −95 up.", "Parallel spins gain 118 meV per U by a distortion that changes the crystal's symmetry, to which an opposed order led, and the comparison allows for that. Much of that gain may come from another filling of the f orbitals, and not from the atoms' moves.", "A distortion to a lower symmetry strains the crystal by up to 0.7% and shifts atoms by up to 0.02 Å, which is averaged out in the structure that is given.", "The list is from before parallel spins gained 118 meV per U, so its differences hold much of that gain, and aren't couplings of the spins."]}}